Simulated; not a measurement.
{"formula": "SiC", "space_group": "P6_3mc", "property": "Seebeck coefficient against doping and temperature", "of": {"carriers": "holes"}, "method": {"name": "Boltzmann equation at a constant relaxation time, on r²SCAN's bands with spin–orbit coupling", "program": "The DFT code and BoltzTraP2 26.3.1", "known_error": "In our only tests with gaps over 1 eV in r²SCAN, on three oxides and TiCoSb, whose gaps reach 2.2 eV, it fell short of all 14 measured coefficients, typically by a third. Our checks add no k-points between the lines that a note describes, so a value can occasionally be off by several times what they show, above all where many bands cross near an edge, as in a supercell."}, "notes": ["Each mass is that of one parabolic band with as many holes and the same conductivity or Seebeck coefficient.", "The values without an axis are for grains of all orientations side by side.", "While one sign of carrier conducts, the coefficient depends on how the relaxation time changes with energy, and not on its length. The second set of values has scattering in proportion to the density of states, which in doped crystals missed measurements by more, nearly always falling short, and sometimes had the wrong sign.", "Doping only moves the Fermi level in the static crystal's bands, which is crude at 10²¹ per cm³. Phonon drag and polarons are left out, and whether the crystal can be so doped or so heated isn't calculated.", "The remaining notes are on the crystal's structure and ground state.", "The gap in r²SCAN is typically 20 to 30% too narrow, by our tests."], "caution": "Some of these results are doubtful; see the notes after them.", "structure": {"cell": {"a": 3.079, "c": 20.137}, "sites": [["Si", "2a", 0, 0, 0], ["Si", "2b", "1/3", "2/3", 0.1249], ["Si", "2b", "1/3", "2/3", 0.3751], ["Si", "2b", "1/3", "2/3", 0.75], ["C", "2a", 0, 0, 0.0938], ["C", "2b", "1/3", "2/3", 0.2186], ["C", "2b", "1/3", "2/3", 0.4688], ["C", "2b", "1/3", "2/3", 0.844]], "relaxed_in": "r²SCAN", "starting_structure": "a measured one from the Crystallography Open Database"}, "values": {"net_doping_per_cm3": [1e+18, 1e+19, 1e+20, 1e+21], "seebeck_coefficient_microvolt_per_K": {"300 K": [608, 410, 217, 71], "600 K": [696, 498, 302, 130], "900 K": [751, 553, 356, 173]}, "seebeck_coefficient_with_scattering_by_density_of_states_microvolt_per_K": {"300 K": [556, 359, 172, 49], "600 K": [648, 450, 256, 98], "900 K": [705, 507, 311, 136]}, "seebeck_coefficient_by_axis_microvolt_per_K": {"a": {"300 K": [608, 410, 218, 73], "600 K": [698, 500, 304, 130], "900 K": [753, 555, 358, 174]}, "c": {"300 K": [607, 409, 215, null], "600 K": [691, 493, 297, null], "900 K": [null, null, null, null]}}, "conductivity_over_relaxation_time_1e18_per_ohm_m_s": {"300 K": [0.022, 0.22, 2.3, 20], "600 K": [0.021, 0.21, 2.1, 20], "900 K": [0.021, 0.21, 2.1, 20]}, "conductivity_over_relaxation_time_by_axis_1e18_per_ohm_m_s": {"a": {"300 K": [0.023, 0.23, 2.3, 22], "600 K": [0.022, 0.23, 2.2, 22], "900 K": [0.022, 0.22, 2.2, 22]}, "c": {"300 K": [0.021, 0.21, 2.1, null], "600 K": [0.019, 0.19, 1.9, null], "900 K": [null, null, null, null]}}, "fermi_level_below_the_valence_band_top_eV": {"300 K": [-0.11, -0.05, 0.02, 0.15], "600 K": [-0.29, -0.17, -0.04, 0.13], "900 K": [-0.48, -0.3, -0.12, 0.11]}, "conductivity_mass_in_electron_masses": {"300 K": [1.3, 1.3, 1.2, 1.4], "600 K": [1.3, 1.3, 1.3, 1.4], "900 K": [1.4, 1.4, 1.4, 1.4]}, "seebeck_mass_in_electron_masses": {"300 K": [2.4, 2.4, 2.4, 2.4], "600 K": [2.4, 2.4, 2.4, 2.5], "900 K": [2.5, 2.5, 2.5, 2.5]}, "highest_power_factor_over_relaxation_time_1e10_W_per_m_K2_s": {"300 K": 12, "600 K": 34, "900 K": 60}, "doping_at_that_power_factor_per_cm3": {"300 K": 3e+20, "600 K": 1e+21, "900 K": 1e+21}, "seebeck_coefficient_at_that_power_factor_microvolt_per_K": {"300 K": 146, "600 K": 130, "900 K": 173}, "gap_of_these_bands_eV": 2.13}, "ground_state": {"method": "r²SCAN", "program": "dft", "energy_above_hull_meV_per_atom": 0, "magnetic_order": "none"}, "notes_on_the_results": {"notes": ["The bands have a gap of 2.13 eV, against a gap of 2.13 eV without spin–orbit coupling.", "The sums count the calculated bands' states within 1.2 eV of the band edges, with BoltzTraP2's limit on the Fermi function's argument (fd._FD_XMAX) set to 60. For the second set, our script finds the mean squared velocity at each energy in bins of 0.005 meV, on up to eight randomly shifted k-meshes.", "BoltzTraP2 interpolated the bands from 322 k-points that symmetry leaves distinct, and misses further points near the edges by about 2 meV. The crystal's lattice planes lie up to 20.1 Å apart, so each k-point near a band edge was put on a line of 16 across the zone, at right angles to those planes. As a check, the sums were repeated with lines of half as many, and with a Fourier series that is smoother from one line to the next, each time with other random shifts. That changes the given tables of Seebeck coefficients and conductivities by 5% or less, with a coefficient's size taken as at least 86 μV/K and at most 500. Any that it changes by over 5%, or doesn't give, is null, as is an axis's coefficient wherever its conductivity is. So is any mass or power factor that rests on one, or itself changes by over 10%, or whose best doping isn't settled.", "The highest power factor is sought among the dopings of 10¹⁷ to 10²¹ per cm³ that give the coefficient the carriers' own sign, and leave the Fermi level within 0.5 eV of the gap. At 600 and 900 K it is still rising at one of those limits.", "The remaining notes are on the crystal's structure and ground state.", "One structure of this formula that might lie lower, SiC (a second form in space group R3m, with 98 atoms in its primitive cell), went uncalculated, so the energy above the hull may be too low."]}, "run_times": {"this_property": ["r²SCAN+SOC single point with band energies, 4 runs (16 atoms, 128 k-points): from 15 s (bands at 38 k-points) to 2.1 min (bands at 202 k-points) on 16 vCPUs, summing to 2.9 min.", "BoltzTraP2, band interpolation and Boltzmann transport, 3 runs (16 atoms, 44 bands): from 46 s (186 irreducible k-points) to 98 s (322 irreducible k-points) on 4 vCPUs (AMD EPYC), summing to 4.0 min.", "Together these used 62 vCPU-minutes."]}}